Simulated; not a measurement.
{"material": "amorphous Hf₀.₉Sc₀.₁O₁.₉₅ on monolayer MoS₂", "family": "amorphous insulators on monolayer channels", "design": {"channel": "MoS2", "host": "Hf", "guest": "Sc", "share": 0.1, "nitrogen": 0}, "what": "one periodic stack of partly crystallised Hf₀.₉Sc₀.₁O₁.₉₅ and monolayer MoS₂, with two interfaces", "formula": "Hf34Mo12Sc4H8O78S24", "method": "A stack is periodic, with one perfect trigonal prismatic sheet of 12 formula units between the two faces of a film of the insulator. The film was melted and quenched alone by the learned potential PET-MAD, with every mass set to 25 u, and four hydrogens on each face, which extra anions balance (two H₂O in an oxide). Restraints kept it within 21 Å, the anions apart, and each hydrogen on an anion near its face. That potential, with D3's dispersion, laid the sheet on the film and set the stack's height. Then r²SCAN+rVV10 relaxed its atoms for up to about eight steps at Γ, and r²SCAN at one other k-point lined up the sheet and the film's middle by the potentials at their atoms. The insulator's edges are medians over 6 cells of the glass alone, which PET-MAD quenched and r²SCAN relaxed. They are from PBE0 with 1/ε∞ of exact exchange, in one snapshot of PET-MAD's zero-point and 300 K vibrations. The sheet is cut from the 2H crystal, as r²SCAN+rVV10 relaxes that. Its edges are the free sheet's in HSE06, each moved as spin–orbit coupling moves r²SCAN's. The code is our DFT code, but for the crystal, the spin–orbit shifts and the glass's ε∞, which are VASP's.", "check_against_measurements": {"summary": "This method failed its check, against 20 barriers for holes by photoemission on MoS₂ and WS₂ of one or more layers. A change of insulator was 1.31 eV off (root mean square), where 0.5 was allowed and predicting no change gives 1.28. The values were 1.0 eV off, and the worst, one each of TiO₂ and ZnO, 2.5 eV. Three changes of channel on silica were 0.95 eV off, against 0.57. Six conduction edges by internal photoemission were from 0.4 eV too low to 1.4 eV too high. These figures are from before hydrogen was tethered to the anions in the melt. The channel's gap, which the barrier for electrons subtracts, is unchecked, as are the density, the permittivity and the bonds.", "properties": {}}, "caveats": ["The barriers rest on the dipoles of the film's faces, which the potential and the assumed amount of hydrogen set, and the standard errors leave that out. The potential feels no long-range field, and nothing keeps a film unpolarised. So a stack's barriers are for the film's middle, between faces whose own can differ by 2 eV. An insulator that is grown on a sheet may meet it quite differently, and its screening of the sheet's gap isn't included.", "A stack has a gap if r²SCAN gives it over 0.3 eV at its one k-point. The others are averaged in, and the mean is unsound if they are the majority.", "By our own rule, a cell is partly crystallised if its cations' strongest Bragg peak is over half a perfect crystal's. Glassy ones have 0.15 to 0.4 of it, and some lie between.", "The hybrid's gaps of these glasses can miss those of real films by about 2 eV either way. Silica's is 9.9 eV against a measured 8.9 (Afanas'ev and Stesmans, 2000).", "The quick quench leaves defects in some films, such as molecules of water, or silicon with under four anions."], "against_photoemission": "This very pair wasn't compared. In the check's HfO₂ on multilayer MoS₂, the barrier for holes is 0.19 eV above the median of 2 series of measurements (whose values span 0.2 eV). This design may miss by another amount.", "this_stack": {"electron_barrier_ev": 2.192, "hole_barrier_ev": 1.777, "r2scan_gap_at_one_k_point_ev": 2.137}, "mean_of_all_stacks": {"electron_barrier_ev": 2.398, "hole_barrier_ev": 1.575, "percent_with_a_gap": 100.0}, "partly_crystallised": true, "strongest_bragg_peak_of_the_cations": 0.545, "closest_pair_across_without_hydrogen": {"atoms": "S–O", "angstrom": 3.0}, "hydrogens_on_no_anion": 0, "oxygens_with_two_or_more_hydrogens": 1, "quench_ps": 13.8, "structure_from_learned_potential": {"lattice_angstrom": [[11.0, 0.0, 0.0], [-5.5, 9.526, 0.0], [0.0, 0.0, 26.439]], "sites_fractional": [["Mo", 0.1701, 0.6523, 0.0624], ["S", 0.837, 0.3192, 0.0037], ["S", 0.8369, 0.3192, 0.1212], ["Mo", 0.3368, 0.9859, 0.0625], ["S", 0.0036, 0.6519, 0.0035], ["S", 0.0032, 0.6528, 0.1212], ["Mo", 0.1703, 0.1519, 0.0623], ["S", 0.837, 0.8187, 0.0036], ["S", 0.8392, 0.8204, 0.121], ["Mo", 0.3354, 0.4834, 0.0627], ["S", 0.0039, 0.1529, 0.0035], ["S", 0.0039, 0.1528, 0.121], ["Mo", 0.5034, 0.8198, 0.0624], ["S", 0.1704, 0.4852, 0.0039], ["S", 0.1694, 0.4853, 0.1214], ["Mo", 0.5036, 0.3185, 0.0626], ["S", 0.1708, 0.9858, 0.0035], ["S", 0.17, 0.9858, 0.1211], ["Mo", 0.6718, 0.6519, 0.0628], ["S", 0.3371, 0.3185, 0.0038], ["S", 0.3365, 0.3178, 0.1214], ["Mo", 0.8372, 0.9858, 0.0623], ["S", 0.5042, 0.651, 0.0049], ["S", 0.5025, 0.6518, 0.1205], ["Mo", 0.6703, 0.1527, 0.0625], ["S", 0.3366, 0.8194, 0.0038], ["S", 0.3368, 0.8197, 0.1213], ["Mo", 0.8368, 0.4853, 0.0625], ["S", 0.5037, 0.1524, 0.0037], ["S", 0.5038, 0.1525, 0.1213], ["Mo", 0.0042, 0.8192, 0.0621], ["S", 0.6704, 0.4853, 0.0039], ["S", 0.6704, 0.4849, 0.1214], ["Mo", 0.0032, 0.319, 0.0624], ["S", 0.6699, 0.9857, 0.0036], ["S", 0.6708, 0.9865, 0.1212], ["O", 0.0213, 0.204, 0.3893], ["O", 0.9949, 0.8536, 0.5485], ["O", 0.5115, 0.2693, 0.6633], ["O", 0.8524, 0.6158, 0.3577], ["O", 0.7393, 0.5845, 0.2516], ["Hf", 0.8703, 0.3946, 0.746], ["Hf", 0.9422, 0.5371, 0.6316], ["O", 0.2411, 0.1771, 0.7165], ["Hf", 0.6211, 0.1847, 0.6338], ["Hf", 0.8618, 0.0439, 0.7628], ["Sc", 0.2076, 0.2729, 0.436], ["O", 0.3341, 0.8274, 0.5559], ["Sc", 0.0584, 0.0526, 0.5329], ["O", 0.099, 0.715, 0.6027], ["Hf", 0.4559, 0.9267, 0.4869], ["O", 0.8412, 0.865, 0.7866], ["O", 0.7643, 0.9662, 0.3657], ["Hf", 0.4002, 0.1994, 0.5114], ["O", 0.106, 0.3667, 0.4728], ["O", 0.8343, 0.2458, 0.4896], ["O", 0.4926, 0.4574, 0.7489], ["O", 0.5357, 0.7297, 0.8113], ["O", 0.2429, 0.4618, 0.7293], ["O", 0.9254, 0.2469, 0.7305], ["Sc", 0.7829, 0.6927, 0.561], ["O", 0.8616, 0.593, 0.5131], ["Hf", 0.6665, 0.6872, 0.7778], ["O", 0.7333, 0.2118, 0.3794], ["O", 0.5715, 0.5833, 0.5433], ["Hf", 0.7481, 0.877, 0.4382], ["O", 0.7611, 0.098, 0.6159], ["Hf", 0.7004, 0.8607, 0.2875], ["O", 0.1566, 0.2772, 0.6463], ["Hf", 0.2758, 0.3351, 0.7724], ["O", 0.6687, 0.5492, 0.8269], ["O", 0.2875, 0.9981, 0.664], ["O", 0.7994, 0.4232, 0.4355], ["O", 0.335, 0.3426, 0.5005], ["Hf", 0.4973, 0.5156, 0.4673], ["O", 0.9773, 0.58, 0.7049], ["O", 0.6667, 0.7563, 0.2217], ["O", 0.5794, 0.3196, 0.3279], ["Hf", 0.5783, 0.2728, 0.4094], ["O", 0.1601, 0.5768, 0.8902], ["O", 0.0661, 0.786, 0.449], ["Hf", 0.2788, 0.5135, 0.6565], ["O", 0.0242, 0.5137, 0.7921], ["O", 0.8999, 0.4091, 0.5679], ["O", 0.7089, 0.6888, 0.4614], ["O", 0.9988, 0.1995, 0.5651], ["O", 0.6443, 0.9096, 0.7315], ["Hf", 0.1542, 0.6844, 0.754], ["O", 0.5832, 0.9485, 0.2948], ["O", 0.4728, 0.0345, 0.7566], ["O", 0.2614, 0.1417, 0.5723], ["O", 0.7274, 0.0581, 0.8132], ["O", 0.254, 0.6966, 0.6875], ["O", 0.5832, 0.4686, 0.4002], ["O", 0.3045, 0.8, 0.4356], ["O", 0.3222, 0.7544, 0.8019], ["Hf", 0.9516, 0.221, 0.6538], ["O", 0.1614, 0.0224, 0.3592], ["Hf", 0.8677, 0.6528, 0.4325], ["O", 0.9077, 0.9669, 0.2859], ["O", 0.2927, 0.9786, 0.4981], ["O", 0.0665, 0.1613, 0.7957], ["O", 0.8633, 0.9927, 0.4942], ["Hf", 0.7541, 0.3721, 0.5125], ["Hf", 0.9285, 0.3173, 0.4188], ["O", 0.6197, 0.6875, 0.3274], ["Hf", 0.3031, 0.2163, 0.644], ["O", 0.4606, 0.7476, 0.9072], ["O", 0.0696, 0.5034, 0.3966], ["Hf", 0.583, 0.3678, 0.7947], ["O", 0.8069, 0.3237, 0.6653], ["O", 0.7237, 0.2936, 0.8051], ["Hf", 0.4912, 0.7039, 0.5601], ["O", 0.5847, 0.9155, 0.4316], ["Hf", 0.6678, 0.5398, 0.3318], ["O", 0.5539, 0.1417, 0.4739], ["Hf", 0.1239, 0.7738, 0.5249], ["Hf", 0.6096, 0.4976, 0.6775], ["Hf", 0.0887, 0.4147, 0.5476], ["O", 0.7112, 0.814, 0.594], ["Hf", 0.2369, 0.589, 0.4419], ["Hf", 0.667, 0.8906, 0.6558], ["Hf", 0.5982, 0.0133, 0.3651], ["O", 0.2842, 0.529, 0.5743], ["O", 0.4206, 0.4384, 0.6456], ["O", 0.5951, 0.9156, 0.5338], ["Sc", 0.7916, 0.088, 0.5388], ["O", 0.4562, 0.722, 0.6359], ["O", 0.429, 0.6658, 0.4856], ["O", 0.5219, 0.9779, 0.6483], ["O", 0.5901, 0.2318, 0.5648], ["O", 0.3718, 0.202, 0.4298], ["O", 0.8983, 0.8565, 0.4021], ["O", 0.878, 0.0213, 0.6836], ["O", 0.6662, 0.6939, 0.6979], ["O", 0.7089, 0.4412, 0.7328], ["O", 0.5805, 0.3804, 0.4875], ["O", 0.4408, 0.0494, 0.3819], ["O", 0.3377, 0.4814, 0.416], ["O", 0.1508, 0.8596, 0.7631], ["Hf", 0.2402, 0.9795, 0.4181], ["Hf", 0.3327, 0.6216, 0.8545], ["Hf", 0.3142, 0.8425, 0.6336], ["O", 0.3129, 0.4391, 0.8359], ["O", 0.1375, 0.076, 0.4657], ["Hf", 0.9821, 0.0207, 0.3544], ["O", 0.0716, 0.4435, 0.6345], ["O", 0.7671, 0.5603, 0.6217], ["O", 0.3795, 0.2123, 0.7982], ["O", 0.124, 0.5918, 0.5054], ["Hf", 0.5372, 0.9145, 0.7889], ["Hf", 0.3016, 0.043, 0.7434], ["H", 0.7098, 0.6502, 0.2336], ["H", 0.58, 0.2596, 0.3017], ["H", 0.5962, 0.7263, 0.1955], ["H", 0.8386, 0.6242, 0.2458], ["H", 0.7211, 0.2041, 0.8149], ["H", 0.0751, 0.1077, 0.8229], ["H", 0.0687, 0.5316, 0.8749], ["H", 0.5585, 0.7763, 0.9059]]}, "structure_after_r2scan": {"lattice_angstrom": [[11.0, 0.0, 0.0], [-5.5, 9.526, 0.0], [0.0, 0.0, 26.439]], "sites_fractional": [["Mo", 0.1512, 0.5821, 0.0613], ["S", 0.8182, 0.2491, 0.0022], ["S", 0.8178, 0.249, 0.1204], ["Mo", 0.3178, 0.9152, 0.0614], ["S", 0.9849, 0.582, 0.002], ["S", 0.9846, 0.5822, 0.1203], ["Mo", 0.1511, 0.0819, 0.0615], ["S", 0.8176, 0.7489, 0.0023], ["S", 0.8188, 0.7487, 0.1203], ["Mo", 0.3174, 0.415, 0.0615], ["S", 0.9845, 0.0819, 0.0024], ["S", 0.9847, 0.0822, 0.1207], ["Mo", 0.4839, 0.7487, 0.0612], ["S", 0.1511, 0.4152, 0.0023], ["S", 0.1508, 0.4153, 0.1205], ["Mo", 0.4843, 0.2487, 0.0615], ["S", 0.1514, 0.9155, 0.0022], ["S", 0.151, 0.915, 0.1204], ["Mo", 0.6513, 0.5822, 0.0615], ["S", 0.3176, 0.2486, 0.0024], ["S", 0.3177, 0.2485, 0.1206], ["Mo", 0.8181, 0.9156, 0.0617], ["S", 0.4842, 0.5817, 0.0025], ["S", 0.4841, 0.5819, 0.1203], ["Mo", 0.6512, 0.0829, 0.0612], ["S", 0.3173, 0.7485, 0.0024], ["S", 0.3177, 0.7486, 0.1205], ["Mo", 0.8182, 0.4157, 0.0612], ["S", 0.4842, 0.0821, 0.0022], ["S", 0.4845, 0.0822, 0.1204], ["Mo", 0.9847, 0.7486, 0.0611], ["S", 0.651, 0.4156, 0.0023], ["S", 0.6515, 0.4154, 0.1204], ["Mo", 0.9845, 0.2486, 0.0615], ["S", 0.6518, 0.916, 0.0027], ["S", 0.6507, 0.9163, 0.12], ["O", 0.0233, 0.2245, 0.3899], ["O", 0.9848, 0.8771, 0.5483], ["O", 0.5326, 0.3, 0.6511], ["O", 0.8372, 0.6344, 0.3556], ["O", 0.6587, 0.55, 0.2516], ["Hf", 0.8875, 0.4188, 0.7463], ["Hf", 0.9605, 0.5684, 0.6322], ["O", 0.2654, 0.2068, 0.7157], ["Hf", 0.6398, 0.1985, 0.6368], ["Hf", 0.8808, 0.07, 0.7644], ["Sc", 0.2086, 0.2965, 0.4345], ["O", 0.3852, 0.8568, 0.5606], ["Sc", 0.0515, 0.0785, 0.5352], ["O", 0.1159, 0.7468, 0.6004], ["Hf", 0.4499, 0.931, 0.486], ["O", 0.8612, 0.8915, 0.7871], ["O", 0.7619, 0.9885, 0.3683], ["Hf", 0.3722, 0.2021, 0.5062], ["O", 0.1099, 0.3934, 0.4722], ["O", 0.839, 0.2753, 0.4885], ["O", 0.5121, 0.4847, 0.7479], ["O", 0.5557, 0.7567, 0.8131], ["O", 0.2597, 0.4902, 0.7307], ["O", 0.9422, 0.2725, 0.7315], ["Sc", 0.7768, 0.7112, 0.5592], ["O", 0.8705, 0.6234, 0.5115], ["Hf", 0.6851, 0.7172, 0.7767], ["O", 0.7317, 0.2319, 0.382], ["O", 0.5633, 0.5967, 0.5473], ["Hf", 0.7381, 0.9067, 0.4462], ["O", 0.7753, 0.1085, 0.6199], ["Hf", 0.6997, 0.8783, 0.2885], ["O", 0.1705, 0.301, 0.646], ["Hf", 0.2953, 0.3619, 0.7718], ["O", 0.6933, 0.5805, 0.8241], ["O", 0.3126, 0.0299, 0.6636], ["O", 0.7966, 0.4447, 0.4372], ["O", 0.3299, 0.3636, 0.5], ["Hf", 0.497, 0.5367, 0.472], ["O", 0.9918, 0.6054, 0.706], ["O", 0.6565, 0.7672, 0.2239], ["O", 0.5598, 0.3326, 0.3349], ["Hf", 0.5803, 0.2898, 0.4133], ["O", 0.1799, 0.5926, 0.8896], ["O", 0.0576, 0.802, 0.445], ["Hf", 0.2923, 0.5379, 0.6572], ["O", 0.0395, 0.5387, 0.7928], ["O", 0.9245, 0.4552, 0.5657], ["O", 0.7111, 0.7204, 0.4715], ["O", 0.0019, 0.2316, 0.5671], ["O", 0.6612, 0.9281, 0.7343], ["Hf", 0.1718, 0.7087, 0.755], ["O", 0.59, 0.9726, 0.2924], ["O", 0.4936, 0.0618, 0.7557], ["O", 0.2605, 0.1587, 0.5723], ["O", 0.744, 0.0836, 0.8144], ["O", 0.2663, 0.7223, 0.687], ["O", 0.5988, 0.5011, 0.409], ["O", 0.3012, 0.819, 0.4303], ["O", 0.3399, 0.7765, 0.8026], ["Hf", 0.9663, 0.2435, 0.6542], ["O", 0.1476, 0.0276, 0.3633], ["Hf", 0.8533, 0.6757, 0.4303], ["O", 0.9062, 0.9842, 0.2884], ["O", 0.2797, 0.9737, 0.5001], ["O", 0.0873, 0.1903, 0.796], ["O", 0.8823, 0.0476, 0.4905], ["Hf", 0.7648, 0.4001, 0.5144], ["Hf", 0.9299, 0.3378, 0.4186], ["O", 0.6121, 0.706, 0.3291], ["Hf", 0.3184, 0.2418, 0.6427], ["O", 0.4813, 0.7613, 0.9097], ["O", 0.0694, 0.5225, 0.3953], ["Hf", 0.6021, 0.3958, 0.7943], ["O", 0.8262, 0.346, 0.6641], ["O", 0.7428, 0.3227, 0.8061], ["Hf", 0.4987, 0.7345, 0.5617], ["O", 0.5678, 0.9238, 0.4259], ["Hf", 0.648, 0.5518, 0.3346], ["O", 0.5316, 0.142, 0.473], ["Hf", 0.0963, 0.7843, 0.5213], ["Hf", 0.6234, 0.5184, 0.676], ["Hf", 0.1023, 0.4463, 0.5479], ["O", 0.7158, 0.8389, 0.5918], ["Hf", 0.2382, 0.6097, 0.4398], ["Hf", 0.6835, 0.9058, 0.6589], ["Hf", 0.5982, 0.0352, 0.3626], ["O", 0.2949, 0.5573, 0.5757], ["O", 0.4327, 0.4621, 0.6474], ["O", 0.624, 0.9318, 0.5185], ["Sc", 0.7881, 0.1227, 0.5412], ["O", 0.4727, 0.7379, 0.6391], ["O", 0.4266, 0.6861, 0.4861], ["O", 0.5376, 0.9923, 0.6532], ["O", 0.6565, 0.2261, 0.5642], ["O", 0.3697, 0.221, 0.4265], ["O", 0.8803, 0.8713, 0.4063], ["O", 0.8975, 0.0449, 0.6865], ["O", 0.6886, 0.7202, 0.6961], ["O", 0.7173, 0.4522, 0.7299], ["O", 0.5724, 0.383, 0.4961], ["O", 0.4383, 0.0683, 0.3777], ["O", 0.3422, 0.5014, 0.4158], ["O", 0.1716, 0.8857, 0.7631], ["Hf", 0.2447, 0.9903, 0.4163], ["Hf", 0.3562, 0.644, 0.855], ["Hf", 0.3302, 0.8684, 0.6338], ["O", 0.3386, 0.4632, 0.8358], ["O", 0.1574, 0.1058, 0.4725], ["Hf", 0.9717, 0.034, 0.3576], ["O", 0.0843, 0.4693, 0.6352], ["O", 0.7818, 0.5852, 0.6199], ["O", 0.3994, 0.2386, 0.7974], ["O", 0.1402, 0.6257, 0.505], ["Hf", 0.5548, 0.9406, 0.7902], ["Hf", 0.3212, 0.0691, 0.7435], ["H", 0.6566, 0.635, 0.2349], ["H", 0.5065, 0.2541, 0.3127], ["H", 0.6035, 0.7653, 0.1945], ["H", 0.7069, 0.5188, 0.2293], ["H", 0.7403, 0.234, 0.8165], ["H", 0.0962, 0.1474, 0.8266], ["H", 0.0893, 0.5525, 0.8734], ["H", 0.5803, 0.7944, 0.908]]}, "definitions": "The barrier for holes is the channel's valence edge less the insulator's, and that for electrons is the insulator's conduction edge less the channel's. By our own rule, the glass's valence edge passes over one filled level for every 20 anions, which in oxides usually puts it 0.2 to 0.7 eV under the highest, and with nitrogen can put it further. Its conduction edge passes over up to as many empty levels that are spread over fewer than ten atoms.", "run_times": ["r²SCAN and HSE06 on the channel in our DFT code, 2 runs (3 to 12 atoms): 8 to 30 s each on 16 vCPUs (AMD EPYC, Intel Xeon).", "melt, quench and vibrations of the glass with PET-MAD, 6 runs (106 atoms): 2,211 to 2,326 s each on 4 vCPUs (AMD EPYC).", "r²SCAN relaxation of the glass in our DFT code, 6 runs (106 atoms): 157 to 809 s each on 16 vCPUs (AMD EPYC, Intel Xeon).", "levels of the glass in our DFT code, once with HSE06 and twice with dielectric-dependent PBE0, 6 runs (106 atoms): 526 to 819 s each on 16 vCPUs (AMD EPYC, Intel Xeon).", "melt and quench of the film with PET-MAD, 16 runs (124 atoms): 1,875 to 2,293 s each on 4 vCPUs (AMD EPYC).", "relaxation of the sheet on the film with PET-MAD and D3, 16 runs (160 atoms): 448 to 923 s each on 4 vCPUs (AMD EPYC).", "r²SCAN+rVV10 relaxation of the stack in our DFT code, 16 runs (160 atoms): 98 to 421 s each on 16 vCPUs (AMD EPYC, Intel Xeon)."]}